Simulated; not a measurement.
{"formula": "CH4O7P2Pu", "space_group": "P-1", "property": "effective masses", "method": {"name": "r²SCAN+rVV10 without spin–orbit coupling or phonons, as the bare bands' conductivity masses, averaged over each edge's carriers at 300 K", "program": "The DFT code and BoltzTraP2 26.3.1"}, "notes": ["A carrier's mass is the harmonic mean over directions.", "The distance to the next band is the least at one k-point, among the states within 0.1 eV of the edge.", "A density-of-states mass is that of one band with both spins which would hold as many carriers.", "The moments are held in their order, which a real crystal may have lost at 300 K. Another order, even of nearly the same energy, can halve or double a heavy mass.", "Values are capped at 50 mₑ. A heavier mass is only rough, and the interpolation's noise can make it far too light.", "In reality an actinide's 5f bands are much changed by spin–orbit coupling and by correlation, which are left out, so the figures for any edge that is made of them are only a rough guide.", "Coordinates of k are in the reciprocal axes of the conventional cell.", "The remaining notes are on the crystal's structure and ground state.", "A partly filled 5f shell has several states in r²SCAN, and a calculation can end in one that is up to 0.1 eV per atom above the lowest, with another gap and another ranking of the magnetic orders.", "r²SCAN puts the filled 5f levels of plutonium too high and the empty ones too low, so the real gap may be much wider than r²SCAN's, as it was by 1.5 to 2 eV in our tests of three dioxides.", "r²SCAN+rVV10 can choose the wrong magnetic order, or give one to a crystal that really has none."], "caution": "Some of these results are doubtful; see the notes after them.", "structure": {"cell": {"a": 8.608, "b": 8.655, "c": 9.533, "alpha": 70.78, "beta": 73.02, "gamma": 82.67}, "sites": [["Pu", "2i", 0.1752, 0.4336, 0.2176], ["Pu", "2i", 0.3041, 0.0395, 0.7884], ["H", "2i", 0.0139, 0.8146, 0.8954], ["H", "2i", 0.0623, 0.8002, 0.0482], ["H", "2i", 0.1744, 0.9227, 0.459], ["H", "2i", 0.2957, 0.7779, 0.3767], ["H", "2i", 0.3056, 0.5623, 0.5626], ["H", "2i", 0.3544, 0.7557, 0.0908], ["H", "2i", 0.4673, 0.4489, 0.6311], ["H", "2i", 0.4939, 0.6166, 0.0769], ["C", "2i", 0.1984, 0.8712, 0.3637], ["C", "2i", 0.3749, 0.5447, 0.6467], ["P", "2i", 0.0223, 0.7717, 0.3752], ["P", "2i", 0.235, 0.4567, 0.8307], ["P", "2i", 0.2753, 0.0272, 0.1846], ["P", "2i", 0.4789, 0.7287, 0.6065], ["O", "2i", 0.0296, 0.3414, 0.4596], ["O", "2i", 0.0689, 0.5427, 0.8323], ["O", "2i", 0.0719, 0.6747, 0.2593], ["O", "2i", 0.096, 0.8397, 0.936], ["O", "2i", 0.1069, 0.0968, 0.665], ["O", "2i", 0.17, 0.1836, 0.1887], ["O", "2i", 0.2308, 0.2758, 0.8427], ["O", "2i", 0.2638, 0.964, 0.0562], ["O", "2i", 0.3003, 0.4745, 0.9582], ["O", "2i", 0.3563, 0.8516, 0.6638], ["O", "2i", 0.3831, 0.3192, 0.3146], ["O", "2i", 0.3845, 0.6406, 0.1349], ["O", "2i", 0.4515, 0.2097, 0.569], ["O", "2i", 0.4525, 0.0514, 0.1723]], "relaxed_in": "r²SCAN+rVV10", "starting_structure": "a measured one from the Crystallography Open Database"}, "values": {"electron_mass_mₑ": "over 50", "electron_masses_by_direction_mₑ": {"at 8° from b": "over 50", "at 26° from a": "over 50", "at 21° from the normal to the ab plane": "over 50"}, "electron_density_of_states_mass_mₑ": 22, "effective_density_of_conduction_states_at_300_K_per_cm3": 2.5e+21, "conduction_bottom_at": "zone-boundary point k = (0.5, 0, 0)", "distance_to_the_next_conduction_band_of_its_spin_eV": 0.0, "distance_to_the_conduction_bottom_of_the_other_spin_eV": 0.92, "hole_mass_mₑ": 17, "hole_masses_by_direction_mₑ": {"at 11° from c": 9.2, "at 37° from the normal to the bc plane": 18, "at 39° from the normal to the ac plane": "over 50"}, "hole_density_of_states_mass_mₑ": 8.5, "effective_density_of_valence_states_at_300_K_per_cm3": 6.2e+20, "valence_top_at": "zone-boundary point k = (0, 0.5, 0)", "distance_to_the_next_valence_band_of_its_spin_eV": 0.0, "distance_to_the_valence_top_of_the_other_spin_eV": 0.73}, "ground_state": {"method": "r²SCAN+rVV10", "program": "dft", "energy_above_hull_meV_per_atom": 67, "magnetic_order": "ferromagnetic", "kind_of_order_is_decided_in_this_method": false}, "notes_on_the_results": {"notes": ["The conduction band comes within 0.02 eV of its bottom at a point near k = (−0.17, 0.22, 0.14) too.", "Electrons, whose edge lies at the zone-boundary point k = (0.5, 0, 0): 310 mₑ at 8° from b, 370 at 26° from a and 840 at 21° from the normal to the ab plane, with a harmonic mean of 420. Their band comes within 0.02 eV of that edge at a point near k = (−0.17, 0.22, 0.14), where the gap counts as direct. Their density-of-states mass, that of one band with both spins which would hold as many carriers as all their valleys do, is 21.7 mₑ. At the edge's own wavevector, the next band of its spin lies 0.03 eV higher. Among the states within 0.1 eV of the edge, that vertical distance falls to zero. The other spin's edge lies about 0.92 eV higher.", "The valence band comes within 0.02 eV of its top at a point near k = (−0.17, 0.22, 0.14) too.", "Holes, whose edge lies at the zone-boundary point k = (0, 0.5, 0): 9.18 mₑ at 11° from c, 17.9 at 37° from the normal to the bc plane and 86 at 39° from the normal to the ac plane, with a harmonic mean of 17.0. Their band comes within 0.02 eV of that edge at a point near k = (−0.17, 0.22, 0.14), where the gap counts as direct. Their density-of-states mass, that of one band with both spins which would hold as many carriers as all their valleys do, is 8.47 mₑ. At the edge's own wavevector, the next band of its spin lies 0.08 eV lower. Among the states within 0.1 eV of the edge, that vertical distance falls to zero. The other spin's edge lies about 0.73 eV lower.", "HSE06 puts the conduction bottom near k = (0.33, 0.33, 0), so the electrons' masses may differ from these.", "HSE06 puts the valence top near k = (0.33, 0.33, 0), so the holes' masses may differ from these.", "The gap of these bands, 1.47 eV, is well under HSE06's, 3.28, so their edges may be other states than the real ones, or have other shapes.", "The remaining notes are on the crystal's structure and ground state.", "One or more listed phases that could matter here are left out of all this, since they fall under Schedule 2B of the Chemical Weapons Convention, which covers precursors. So the energy above the hull may be too low.", "The ground state's moments on plutonium are the spins alone, without the orbital moments that spin–orbit coupling brings. The real moments on plutonium, and their order, may be quite different, or they may vanish.", "The magnetic order is undecided, since the lowest states are too close to rank with confidence.", "The gap depends on the order: in r²SCAN+rVV10 and on the same k-points, another state, with opposed spins and no net moment, has a gap that is 0.07 eV wider."], "on_the_method": {"known_error": "We have no test on magnets or on bands as narrow as its electrons' and holes', whose masses depend strongly on the functional, and whose real carriers often hop as small polarons."}}, "run_times": {"this_property": ["r²SCAN+rVV10 single point with band energies, 8 runs (60 atoms, 96 k-points, spin-polarised): from 7.8 min (bands at 1 k-point) to 23 min (bands at 160 k-points) on 16 vCPUs, summing to 1.8 h.", "BoltzTraP2, band interpolation and Boltzmann transport (60 atoms, 24 bands, 225 irreducible k-points): 13 s on 4 vCPUs (AMD EPYC).", "Together these used 29 vCPU-hours."]}}